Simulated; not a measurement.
{"property": "binding energies and charge levels of a defect pair", "host": "zinc-blende GaAs", "formula": "GaAs", "space_group": "F-43m", "defect": "B on a site of Ga next to a vacancy of As", "symbol": "B_Ga–v_As", "method": "The defects' values and the gaps are calculated by DFT, and not measured. The main ones are the hybrid HSE06's, with r²SCAN's beside them where those were obtained. The program is the DFT code, a plane-wave PAW code, at 420 eV, with one mean-value k-point in each supercell. In every functional the cell is held at r²SCAN's lattice, and the host's sites and the distances between them are r²SCAN's. At each charge r²SCAN relaxed many starts in the small cell (sites, bonds made or broken, spins and random moves), and the best of those in the main cell. HSE06 then relaxed the best few at the charges that might be stable, with further starts where a carrier might settle on one atom. In the main cell the lowest states' energies add r²SCAN's change from that k-point to a 2×2×2 mesh. Charged cells have Kumagai and Oba's correction (Phys. Rev. B 89, 195205), by our own code, with the static permittivity. Band edges are the perfect crystal's in the same functional, a hybrid's from a coarse mesh plus r²SCAN's change to a fine one, and they aren't shifted to the measured gap. As a check of the size, r²SCAN's lowest structures were relaxed again in the large cell. There is no spin–orbit coupling, dispersion term or vibrational energy. Each run's spin is collinear and fixed. Open shells with no net spin were tried only on dangling bonds in a covalent crystal, or where some moments had turned over by themselves. Holes on separate anions were mostly tried only with parallel spins, so their net spin is undecided.", "known_error": "Against 60 measured levels of pairs, most of them in Si and none a deep one in an oxide, this method's HSE06 missed by 0.09 eV on average and by at most 0.42, so close levels or spins may be in the wrong order, and 14 of the 60 came out metastable or at or beyond a band's edge. Against 18 measured binding energies HSE06 missed by 0.21 eV on average and by at most 0.74, nearly always binding too strongly. Other functionals' values weren't checked against measurements. Levels in wide-gap oxides and nitrides are probably less sure, since they move with the share of exact exchange. The large cell moved about 95% of r²SCAN's levels and bindings by 0.09 eV or less, though it tends to move a layered host's further. Searching 61 defects again, with three times the random moves, found a lower state in HSE06 for 5 of them, by 0.2 to 0.5 eV, and at 7 of 183 stable charges.", "definitions": "The two parts are nearest neighbours of their kinds of site, and an interstitial lies beside its partner or on an atom beside it. A binding energy is the separate parts' energy less the pair's, so it's positive where they attract. At a fixed charge the parts share it in the cheapest way that their counted states allow, which may leave a hole (h⁺) or an electron (e⁻) to the crystal. At a given Fermi level each has its own stable charge, and electrons come and go at that level. A neutral defect is the lowest of its neutral state and its charged ones with their carriers given to the crystal, at the band's edge or self-trapped. Each charge has the lowest sites, shape and spin that were found for it, so a level may join states on unlike sites. Levels are thermodynamic. Stable charges, structures and unlabelled values are HSE06's. A level at or just beyond an edge is of a localised state, and may lie inside the real gap, above all where HSE06's is too narrow. Another functional's values are for the same charges, from its own valence band, and may lie outside its own gap. They're left out where no such state was obtained in it, or its lowest isn't counted. A state isn't counted if a carrier has over 30% of its weight spread on the far half of the atoms, so shallow, hydrogen-like levels are missing, and such a donor or acceptor shows as charged across the gap. Nor is one in which the host breaks down at an extreme charge, by joining its anions with more holes than the parts bring or by further atoms leaving their sites, though most that have a milder charge's shape do count, as do most pairs with v_O at +2. Such states weren't searched in full. A state's energy is its cell's less the perfect cell's, with its electrons exchanged at the valence band's top and no reservoir for its atoms. Its nearest atoms are in Å from its middle. An atom's moment is the spin in its share of the cell, which can be a neighbour's dangling bond's. A small v is a vacancy.", "notes_with_values_in_HSE06_unless_they_name_another_method": ["Some of these results are doubtful; see the notes after them."], "band_gap_eV": {"HSE06": 1.35, "r2SCAN": 0.96}, "binding_energies": {"at_fixed_charge": [{"reaction": "B_Ga(0) + v_As(+3) → B_Ga–v_As(+3)", "binding_eV": {"HSE06": 0.17, "r2SCAN": 0.25, "r2SCAN_in_the_large_cell": 0.24}}, {"reaction": "B_Ga(0) + v_As(+1) → B_Ga–v_As(+1)", "binding_eV": {"HSE06": 0.08, "r2SCAN": 0.17, "r2SCAN_in_the_large_cell": 0.17}}, {"reaction": "B_Ga(0) + v_As(-1) → B_Ga–v_As(-1)", "binding_eV": {"HSE06": -0.29, "r2SCAN": -0.15, "r2SCAN_in_the_large_cell": -0.15}}], "by_fermi_level_in_HSE06": [{"fermi_level": "the valence band's top", "reaction": "B_Ga(0) + v_As(+3) → B_Ga–v_As(+3)", "binding_eV": {"HSE06": 0.17}}, {"fermi_level": "mid-gap", "reaction": "B_Ga(0) + v_As(+1) → B_Ga–v_As(+1)", "binding_eV": {"HSE06": 0.08}}, {"fermi_level": "the conduction band's bottom", "reaction": "B_Ga(0) + v_As(-1) → B_Ga–v_As(-1)", "doubt": "Undecided, since in HSE06 it would move by +1.2 eV with the rearranged states that aren't counted.", "binding_eV": {"HSE06": -0.29}}], "between_neutral_defects_in_HSE06": {"binding_eV": {"HSE06": 0.06}, "with_their_carriers_in_the_crystal": []}}, "stable_charges_in_HSE06": [3, 1, -1], "charge_transition_levels": [{"transition": "(+3/+1)", "above_valence_band_eV": {"HSE06": 0.11, "r2SCAN": -0.12, "r2SCAN_in_the_large_cell": -0.11}, "below_conduction_band_in_HSE06_eV": 1.23}, {"transition": "(+1/-1)", "above_valence_band_eV": {"HSE06": 0.96, "r2SCAN": 0.72, "r2SCAN_in_the_large_cell": 0.71}, "below_conduction_band_in_HSE06_eV": 0.39}], "levels_of_metastable_charges_between": [{"transition": "(+3/+2)", "above_valence_band_eV": {"HSE06": 0.34, "r2SCAN": 0.05}, "below_conduction_band_in_HSE06_eV": 1.01}, {"transition": "(+1/0)", "above_valence_band_eV": {"HSE06": 0.97, "r2SCAN": 0.71, "r2SCAN_in_the_large_cell": 0.71}, "below_conduction_band_in_HSE06_eV": 0.38}, {"transition": "(0/-1)", "above_valence_band_eV": {"HSE06": 0.96, "r2SCAN": 0.72, "r2SCAN_in_the_large_cell": 0.71}, "below_conduction_band_in_HSE06_eV": 0.39}], "parts_alone": {"B_Ga": {"stable_charges_in_HSE06": [0], "charge_transition_levels": []}, "v_As": {"stable_charges_in_HSE06": [3, 1, -1], "charge_transition_levels": [{"transition": "(+3/+1)", "above_valence_band_eV": {"HSE06": 0.07, "r2SCAN": -0.16, "r2SCAN_in_the_large_cell": -0.15}, "below_conduction_band_in_HSE06_eV": 1.28}, {"transition": "(+1/-1)", "above_valence_band_eV": {"HSE06": 0.78, "r2SCAN": 0.56, "r2SCAN_in_the_large_cell": 0.55}, "below_conduction_band_in_HSE06_eV": 0.57}], "levels_of_metastable_charges_between": [{"transition": "(+3/+2)", "above_valence_band_eV": {"HSE06": 0.24, "r2SCAN": -0.03, "r2SCAN_in_the_large_cell": -0.03}, "below_conduction_band_in_HSE06_eV": 1.11}, {"transition": "(+1/0)", "above_valence_band_eV": {"HSE06": 0.95, "r2SCAN": 0.68, "r2SCAN_in_the_large_cell": 0.68}, "below_conduction_band_in_HSE06_eV": 0.4}, {"transition": "(0/-1)", "above_valence_band_eV": {"HSE06": 0.61, "r2SCAN": 0.43, "r2SCAN_in_the_large_cell": 0.41}, "below_conduction_band_in_HSE06_eV": 0.74}]}}, "states": [{"method": "HSE06, with r²SCAN's change to the finer mesh in its energy", "charge": 3, "stable_for_fermi_levels_eV": [0.0, 0.11], "net_spin_μB": 0, "structure": "One B lies 0.64 Å from a 4-fold site of Ga, with 3 As at 2.05 Å. A 4-fold site of As is empty, 3.10 Å from the B.", "energy_eV": {"HSE06": 8488.918}, "of_which_Kumagai_Oba_correction_eV": 0.469, "nearest_atoms": ["B -0.89 -0.89 -0.89", "As -1.82 -1.82 0.68", "As 0.68 -1.82 -1.82", "As -1.82 0.68 -1.82", "Ga 2.62 -0.81 2.62", "Ga 2.62 2.63 -0.82", "Ga -0.82 2.63 2.62"]}, {"method": "HSE06, with r²SCAN's change to the finer mesh in its energy", "charge": 2, "stable_for_fermi_levels_eV": null, "net_spin_μB": 1, "structure": "One B lies 0.61 Å from a 4-fold site of Ga, with 3 As at 2.05 Å. A 4-fold site of As is empty, 3.06 Å from the B. Its largest moments, in μB, are 0.25 on Ga, 0.25 on Ga and 0.10 on Ga.", "energy_eV": {"HSE06": 8489.258}, "of_which_Kumagai_Oba_correction_eV": 0.137}, {"method": "HSE06, with r²SCAN's change to the finer mesh in its energy", "charge": 1, "stable_for_fermi_levels_eV": [0.11, 0.96], "net_spin_μB": 0, "structure": "One B lies 0.63 Å from a 4-fold site of Ga, with 3 As at 2.05 Å. A 4-fold site of As is empty, 3.08 Å from the B. Of the host's other atoms, these have drawn together: Ga–Ga from 4.01 to 2.91 Å.", "energy_eV": {"HSE06": 8489.146}, "of_which_Kumagai_Oba_correction_eV": -0.014, "nearest_atoms": ["B -0.89 -0.89 -0.89", "Ga 1.94 2.26 -0.11", "Ga -0.11 2.26 1.94", "As 0.68 -1.82 -1.83", "As -1.83 -1.82 0.68", "As -1.82 0.68 -1.82", "Ga 2.56 -0.73 2.56"]}, {"method": "HSE06, with r²SCAN's change to the finer mesh in its energy", "charge": 0, "stable_for_fermi_levels_eV": null, "net_spin_μB": 1, "structure": "One B lies 0.46 Å from a 4-fold site of Ga, with 3 As at 2.06 to 2.07 Å. A 4-fold site of As is empty, 2.92 Å from the B. Of the host's other atoms, these have drawn together: Ga–Ga from 4.01 to 2.86 Å. Its largest moments, in μB, are 0.61 on B.", "energy_eV": {"HSE06": 8490.115}, "of_which_Kumagai_Oba_correction_eV": 0}, {"method": "HSE06, with r²SCAN's change to the finer mesh in its energy", "charge": -1, "stable_for_fermi_levels_eV": [0.96, 1.35], "net_spin_μB": 0, "structure": "One Ga lies between the sites, with 3 As at 2.57 to 2.91 Å and 2 Ga at 2.62 to 2.63 Å. One B lies 0.63 Å from a 4-fold site of Ga, with 3 As at 2.05 to 2.06 Å. A 4-fold site of Ga is empty, 1.20 Å from the Ga and 4.54 Å from the B. A 4-fold site of As is empty, 1.39 Å from the Ga and 3.08 Å from the B. The two empty sites are 2.45 Å apart. Those two atoms are 4.07 Å apart.", "energy_eV": {"HSE06": 8491.072}, "of_which_Kumagai_Oba_correction_eV": 0.181, "nearest_atoms": ["Ga 0.48 0.78 0.80", "B -0.87 -1.92 -1.93", "As 0.69 -2.85 -2.86", "As -1.80 -2.85 -0.34", "As -1.80 -0.34 -2.85", "As -1.69 -0.08 2.48", "Ga 1.97 1.36 -1.29", "As -1.70 2.50 -0.06", "Ga 1.99 -1.28 1.36", "As 0.98 2.58 2.57"], "next_state_found": {"method": "HSE06, with r²SCAN's change to the finer mesh in its energy", "higher_by_eV": {"HSE06": 0.18}, "net_spin_μB": 0, "structure": "One B lies 0.46 Å from a 4-fold site of Ga, with 3 As at 2.06 to 2.07 Å. A 4-fold site of As is empty, 2.91 Å from the B. Of the host's other atoms, these have drawn together: Ga–Ga from 4.01 to 2.77 Å. Its largest moments, in μB, are 0.59 on B and -0.39 on Ga. With opposed moments it may be a broken-symmetry stand-in, in which case the true spin state and the gaps to other spins may differ."}}, {"method": "HSE06, with r²SCAN's change to the finer mesh in its energy", "charge": -2, "stable_for_fermi_levels_eV": null, "net_spin_μB": 1, "structure": "One B lies 0.45 Å from a 4-fold site of Ga, with 3 As at 2.06 to 2.07 Å. A 4-fold site of As is empty, 2.90 Å from the B. Its largest moments, in μB, are -0.60 on B, 0.29 on Ga, 0.29 on Ga and 0.23 on Ga. With opposed moments it may be a broken-symmetry stand-in, in which case the true spin state and the gaps to other spins may differ.", "energy_eV": {"HSE06": 8492.798}, "of_which_Kumagai_Oba_correction_eV": 0.51}], "search": {"charges_tried": [-3, -2, -1, 0, 1, 2, 3, 4, 5], "r2SCAN_relaxations_in_the_small_cell": 388, "r2SCAN_relaxations_in_the_main_cell": 96, "HSE06_relaxations": 30}, "host_crystal": {"lattice": "relaxed in r²SCAN", "primitive_cell_Å": ["2.8335 -2.8335 0.0000", "-2.8335 0.0000 -2.8333", "2.8335 2.8335 0.0000"], "atoms_Å": ["Ga 0.0000 0.0000 0.0000", "As 1.4167 -1.4167 -1.4167"], "static_permittivity_in_r2SCAN_xx_yy_zz": [13.6, 13.6, 13.6], "supercells": {"small": {"atoms": 64, "nearest_image_Å": 11.3}, "main": {"atoms": 216, "nearest_image_Å": 17.0, "matrix": [[3, 6, 3], [3, 0, 3], [3, 0, -3]], "k_point": [0.23, -0.23, -0.25]}, "large": {"atoms": 440, "nearest_image_Å": 23.7}}}, "notes_on_the_results": {"notes_with_values_in_HSE06_unless_they_name_another_method": ["B_Ga–v_As(-1) has more of the host's atoms off their sites than at +3, so its further carriers may be held by the rearranged host as much as by the defect.", "In HSE06, for Fermi levels from 0.85 to 1.35 eV, the atoms of B_Ga–v_As are lowest at the charge -3, by up to 1.20 eV, with an atom on or near another's site. That is taken as another defect and isn't counted, so the charges that are given as stable there are only metastable. There: One Ga lies 0.51 Å from a 4-fold site of As, with 1 B at 2.11 Å and 2 Ga at 2.45 Å. One B lies on a 4-fold site of Ga, with 1 Ga at 2.11 Å and 3 As at 2.14 to 2.17 Å. A 4-fold site of Ga is empty, 2.80 Å from the Ga and 4.08 Å from the B. Those two atoms are 2.11 Å apart.", "B_Ga–v_As(-2) has a state in which atoms of the host have left their sites to take the further electrons, which isn't counted. It would lie under the more positive charges for a Fermi level above 1.24 eV.", "In r²SCAN, at some Fermi levels, the atoms of v_As are lower as another defect of charge -3, which isn't counted. There: One Ga lies on a 4-fold site of As, with 3 Ga at 2.39 to 2.40 Å. A 4-fold site of Ga is empty, 2.54 Å from the Ga."]}, "run_times": ["search of many r²SCAN relaxations, four at a time, in the small cell, 13 runs (63 to 64 atoms): 1,180 to 2,339 s each on 16 vCPUs (AMD EPYC).", "r²SCAN relaxation, in the main cell: 72 s on 32 vCPUs (AMD EPYC).", "r²SCAN relaxation, in the main cell, 97 runs: 7 to 24 s each on one H100.", "HSE06 band edges, in the primitive cell (2 atoms): 15 s on 32 vCPUs (AMD EPYC).", "r²SCAN band edges, in the primitive cell, 2 runs (2 atoms): 6 to 25 s each on 32 vCPUs (AMD EPYC).", "HSE06 relaxation, in the main cell, 31 runs: 16 to 180 s each on one H100.", "r²SCAN single point, in the main cell on 2×2×2 k-points: 273 s on 32 vCPUs (AMD EPYC).", "r²SCAN single point, in the main cell on 2×2×2 k-points, 24 runs: 11 to 29 s each on one H100.", "r²SCAN single point, in the main cell, 11 runs: 5 to 8 s each on one H100.", "r²SCAN relaxation, in the large cell, 5 runs: 14 to 38 s each on one H100."]}